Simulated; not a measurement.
{"formula": "Sc10C3Bi4", "space_group": "I4/mmm", "property": "Bader charges", "method": {"name": "r²SCAN, with Bader's analysis of the density", "program": "our DFT code", "known_error": "In our tests on over 100 crystals, our DFT code's and VASP's mean charges of an element differed by 0.01 e in the median, and by about 0.3 e at most, in perchlorates, where our DFT code's match a calculation with all the electrons."}, "notes": ["Sites are numbered by element in the order of the structure's list, and are given only where an element's atoms differ by 0.05 e or more.", "A Bader charge is not an oxidation state: in a salt it's usually smaller, and in an alloy it also counts how the atoms share the space.", "Our own script averages the atoms' charges, and gives any maximum of the density on a bond between two like atoms of a non-metal or metalloid to those atoms.", "Electrons between the atoms, as in an electride, count as an atom's unless the density has a maximum there.", "The values leave out spin–orbit coupling."], "values": {"mean_charges_e": {"Sc": 1.48, "C": -2.4, "Bi": -1.91}, "charges_of_unlike_sites_e": {"Bi1": -1.81, "Bi2": -2.0}, "mean_basin_volumes_Å3": {"Sc": 12.1, "C": 17.8, "Bi": 42.1}}, "structure": {"cell": {"a": 4.538, "c": 33.305}, "sites": [["Sc", "4c", 0, 0.5, 0], ["Sc", "4e", 0, 0, 0.0685], ["Sc", "4e", 0, 0, 0.2042], ["Sc", "8g", 0, 0.5, 0.1366], ["C", "2a", 0, 0, 0], ["C", "4e", 0, 0, 0.1375], ["Bi", "4e", 0, 0, 0.2968], ["Bi", "4e", 0, 0, 0.4316]], "relaxed_in": "r²SCAN", "starting_structure": "a calculated one from the Alexandria database"}, "ground_state": {"method": "r²SCAN", "program": "our DFT code", "energy_above_hull_meV_per_atom": 0, "magnetic_order": "none"}, "run_times": {"this_property": ["Our DFT code, r²SCAN single point with Bader charges (17 atoms, 256 k-points): 47 s on 4 vCPUs (AMD EPYC)."]}}